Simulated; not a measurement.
{"formula": "Y3Ir7Zn2", "space_group": "R-3m", "property": "Mössbauer parameters", "of": {"nucleus": "193Ir"}, "method": {"name": "r²SCAN", "program": "dft", "known_error": "These runs use's own PAW data, which differ from the ground state's."}, "notes": ["Spin–orbit coupling is left out, which can move the gradients at and beside Ir. In our tests it moved some heavy elements' by next to nothing, and Bi's in Bi₂Se₃ by over half."], "values": {"sites": {"Ir1": {"isomer_shift_mm_per_s": 1.38, "quadrupole_splitting_mm_per_s": -3.0, "Vzz_1e21_V_per_m2": -19.5, "asymmetry": 0, "Vzz_axis": "along c"}, "Ir2": {"isomer_shift_mm_per_s": 0.78, "quadrupole_splitting_mm_per_s": -3.65, "Vzz_1e21_V_per_m2": -23.6, "asymmetry": 0.08, "Vzz_axis": "at 57° to its shortest bond (to Zn)"}}, "mean_isomer_shift_mm_per_s": 0.87}, "structure": {"cell": {"a": 5.377, "c": 24.844}, "sites": [["Y", "3a", 0, 0, 0], ["Y", "6c", 0, 0, 0.141], ["Ir", "3b", 0, 0, 0.5], ["Ir", "18h", 0.1632, 0.8368, 0.2503], ["Zn", "6c", 0, 0, 0.3353]], "relaxed_in": "r²SCAN", "starting_structure": "a calculated one from the Alexandria database"}, "ground_state": {"method": "r²SCAN", "program": "dft", "energy_above_hull_meV_per_atom": 6, "magnetic_order": "none"}, "notes_on_the_results": {"notes": ["The parameters are for atoms at rest. Velocities are for the γ ray of 73 keV. The splitting has the sign of eQVzz, for the ground level's tabulated quadrupole moment Q of +751 mb (Stone, IAEA, INDC(NDS)-0833, 2021). A site's number counts its element's sites in the structure's order.", "By Löwdin's projections in the DFT code, Ir1's d orbitals hold 7.87 electrons, and dxy + dx²−y² − (dxz + dyz)/2 − dz² is +0.28, with z along the axis of Vzz; Ir2's d orbitals hold 8.10 electrons, and dxy + dx²−y² − (dxz + dyz)/2 − dz² is +0.25, with z along the axis of Vzz. These counts move charge from anions to cations, so they compare only between sites with like neighbours, and to about 0.03 electron. A positive imbalance makes Vzz more positive, but uneven p orbitals, which aren't counted, often outweigh it.", "The isomer shift is against Ir metal, from the density at the nucleus by a straight line that is fitted to the measured shifts of 7 sites. So few sites make the known error itself unsure, and five of them are complex ions, which we calculated in salts of our own choice."]}, "run_times": {"this_property": ["r²SCAN single point with electric field gradients (12 atoms, 864 k-points): 59 s on 4 vCPUs (Intel Xeon).", "r²SCAN single point with electric field gradients on a coarser k-mesh as a check (12 atoms, 500 k-points): 49 s on 4 vCPUs (Intel Xeon).", "r²SCAN single point (12 atoms, 500 k-points): 31 s on 4 vCPUs (AMD EPYC).", "Together these used 9.3 vCPU-minutes."]}}